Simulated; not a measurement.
{"formula": "Y3Pt2Zn4", "space_group": "C2/m", "property": "electric field gradients and quadrupole couplings", "method": {"name": "r²SCAN", "program": "dft", "known_error": "These runs use's own PAW data, which differ from the ground state's."}, "notes": ["The gradients are for atoms at rest. Vzz is the tensor's principal value of largest size. A coupling is the size of eQVzz/h, for the isotope's tabulated quadrupole moment Q (Stone, IAEA, INDC(NDS)-0833, 2021). A site's number counts its element's sites in the structure's order.", "Spin–orbit coupling is left out, which can move the gradients at and beside Pt. In our tests it moved some heavy elements' by next to nothing, and Bi's in Bi₂Se₃ by over half.", "We haven't compared a gradient at Pt with measurement, so the known error doesn't cover it."], "caution": "Some of these results are doubtful; see the notes after them.", "values": {"sites": {"Y1": {"Vzz_1e21_V_per_m2": 5.16, "asymmetry": 0.45}, "Y2": {"Vzz_1e21_V_per_m2": -3.53, "asymmetry": 0.34}, "Pt": {"Vzz_1e21_V_per_m2": 33.9, "asymmetry": 0.24, "Vzz_axis": "at 87° to its shortest bond (to Zn)"}, "Zn1": {"Vzz_1e21_V_per_m2": 11.0, "asymmetry": 0.16, "isotope": "67Zn", "quadrupole_coupling_size_MHz": 32.4, "highest_NQR_line_MHz": 9.67}, "Zn2": {"Vzz_1e21_V_per_m2": 9.67, "asymmetry": 0.28, "isotope": "67Zn", "quadrupole_coupling_size_MHz": 28.5, "highest_NQR_line_MHz": 8.43}}}, "structure": {"cell": {"a": 10.578, "b": 4.375, "c": 8.388, "beta": 113.84}, "sites": [["Y", "2a", 0, 0, 0], ["Y", "4i", 0.3189, 0, 0.3511], ["Pt", "4i", 0.4004, 0, 0.7335], ["Zn", "4i", 0.0339, 0, 0.374], ["Zn", "4i", 0.2821, 0, 0.9517]], "relaxed_in": "r²SCAN", "starting_structure": "a calculated one from the Alexandria database"}, "ground_state": {"method": "r²SCAN", "program": "dft", "energy_above_hull_meV_per_atom": 41, "magnetic_order": "none"}, "notes_on_the_results": {"notes": ["By Löwdin's projections in the DFT code, Pt's d orbitals hold 9.14 electrons, and dxy + dx²−y² − (dxz + dyz)/2 − dz² is −0.02, with z along the axis of Vzz. These counts move charge from anions to cations, so they compare only between sites with like neighbours, and to about 0.03 electron. A positive imbalance makes Vzz more positive, but uneven p orbitals, which aren't counted, often outweigh it.", "The gradient at Pt is what is left of large parts that cancel.", "At Y1, Y2, Zn1 and Zn2, a coarser mesh of k-points may change the gradient by up to a quarter, or by 0.04 × 10²¹ V/m² where it is small."]}, "run_times": {"this_property": ["r²SCAN single point with electric field gradients (9 atoms, 2,304 k-points): 79 s on 16 vCPUs (Intel Xeon).", "r²SCAN single point with electric field gradients on a coarser k-mesh as a check (9 atoms, 1,152 k-points): 3.3 min on 4 vCPUs (Intel Xeon).", "r²SCAN single point (9 atoms, 525 k-points): 19 s on 16 vCPUs (AMD EPYC).", "Together these used 39 vCPU-minutes."]}}